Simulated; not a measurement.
{"formula": "Fe2Ni3Ga", "space_group": "P-3m1", "property": "magnetocrystalline anisotropy and orbital moments", "method": {"name": "r²SCAN with spin–orbit coupling, in the projected form, by second variation, summed by tetrahedra", "program": "dft", "known_error": "On 20 ferromagnetic metals in our tests, given their measured structures and orders, it had the measured easy direction for 16 and the anisotropy constant within a factor of two for 10, but another order can reverse its sign. r²SCAN has no unique form for spins that can tilt. On 60 random magnets with small cells, in the DFT code but with smearing, older PAW data and coarser k-meshes, the spin–orbit part in its multicollinear form, which we trust less, differed from the projected form's by a median of 21%, and had the other sign for 6. In the projected form, second variation came within 10% of self-consistent runs for 56 of the 58 of those that had both."}, "notes": ["The anisotropy field is 2K/M, the magnetic hardness is √(K/μ₀M²), and the bound on the energy product is for a coercivity as large as that field.", "The anisotropy is for 0 K, and includes the dipolar energy. We haven't tested the orbital moments against measurements.", "An element's sites are numbered as they come in the structure.", "The remaining notes are on the crystal's structure and ground state.", "r²SCAN puts the magnetic metals Cr, Fe and Co too low in energy beside many of their compounds, so one that has been made can seem unstable, most of all where that element is among its competing phases.", "r²SCAN can give a metal moments that are too large, or that the real one lacks, and can choose the wrong order."], "values": {"anisotropy_constant_MJ_per_m3": 0.17, "anisotropy_energy_meV_per_magnetic_atom": 0.024, "easy_axis": "c", "direction_is_clear_of_the_k_point_error": true, "anisotropy_field_T": 0.33, "magnetic_hardness_parameter": 0.37, "bound_on_the_energy_product_kJ_per_m3": 245, "spin_magnetisation_T": 1.25, "orbital_moments_μB": {"spins along c": {"Fe1": 0.061, "Fe2": 0.042, "Fe3": 0.054, "Ni1": 0.039, "Ni2": 0.032, "Ni3": 0.051}, "spins along a": {"Fe1": 0.051, "Fe2": 0.046, "Fe3": 0.05, "Ni1": 0.04, "Ni2": 0.031, "Ni3": 0.051}}}, "structure": {"cell": {"a": 4.029, "c": 9.907}, "sites": [["Fe", "1a", 0, 0, 0], ["Fe", "1b", 0, 0, 0.5], ["Fe", "2d", "1/3", "2/3", 0.1693], ["Ni", "2c", 0, 0, 0.2501], ["Ni", "2d", "1/3", "2/3", 0.4183], ["Ni", "2d", "1/3", "2/3", 0.9282], ["Ga", "2d", "1/3", "2/3", 0.6684]], "relaxed_in": "r²SCAN", "starting_structure": "a calculated one from the Alexandria database"}, "ground_state": {"method": "r²SCAN", "program": "dft", "energy_above_hull_meV_per_atom": 69, "magnetic_order": "ferromagnetic"}, "notes_on_the_results": {"notes": ["Spin–orbit coupling is added to the collinear state by second variation. In r²SCAN the spin moments within atomic spheres are Fe1 3.13, Fe2 3.02, Fe3 3.10, Ni1 0.49, Ni2 0.37, Ni3 0.75, Ga −0.03 μB. The magnetic atoms are taken to be those of Fe1, Fe2, Fe3 and Ni3.", "The easy axis is c. Spins at right angles to it, along a, cost 0.0242 meV per magnetic atom more, so K = 0.167 MJ/m³, to within about 0.017 from the k-points and how they are summed.", "In meV per magnetic atom, the energy along a less that along c is made of +0.0342 from spin–orbit coupling in second variation with smearing, +0.0000 from removing the smearing and −0.0100 from the dipolar fields between the atoms (without a sample's shape). Half the change in each element's spin–orbit energy is Fe +0.0131, Ni +0.0224, Ga −0.0011. That splits what two elements cause together equally between them, and would add up to the first part if second order were exact.", "Orbital moments are means over a site's atoms, projected on orthogonalised (Löwdin) atomic orbitals, in second variation, and positive where parallel to the atom's spin.", "The dipolar part is summed over the spin density of the run without spin–orbit coupling. It leaves out each atom's field on itself, taking an atom to be all the points that lie nearest to it.", "In its projected form, r²SCAN sees the spin density only along the direction that is being tested, so a tilt of the spins away from that direction has no exchange field.", "The finest k-mesh has 1,944 points. The directions' energies are summed on it by tetrahedra, which have no smearing but converge more slowly with the k-mesh. The density, the spin and orbital moments and the elements' shares have a Gaussian smearing of 0.1 eV. The PAW data and the cutoff, of 561 eV, are the defaults of the DFT code."]}, "run_times": {"this_property": ["r²SCAN single point (12 atoms, 243 k-points, spin-polarised): 31 s on 4 vCPUs (Intel Xeon).", "NumPy and SciPy, dipolar sum over the spin density: 9 s on 4 vCPUs (Intel Xeon).", "r²SCAN single point with force-theorem magnetic anisotropy, continued from the converged state (12 atoms, 243 k-points, 1,944-point k-mesh for the non-self-consistent bands, spin-polarised): 5.5 min on 4 vCPUs (Intel Xeon).", "Together these used 24 vCPU-minutes."]}}